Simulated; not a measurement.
{"material": "Cu₃Au(111) on N-ended Ta₂N(11−21) (ε-Fe₂N structure)", "family": "metal films on conducting carbides and nitrides", "design": {"metal": "Cu3Au(111)", "substrate": "Ta2N(11-21):N"}, "interface": "Cu₃Au(111) on N-ended Ta₂N(11−21) (ε-Fe₂N structure)", "metal_structure": "L1₂", "model": "A clean film on a clean face, at 0 K. It is strained to a common cell with at least six of its atoms to a layer, and never to a smaller one or a multiple of that, even where the two lattices match, so it usually meets the face at many different sites. The work of adhesion is the work to part them, or twice the metal's surface energy if that is less. The contact angle follows from it by the Young–Dupré equation.", "method": "r²SCAN+rVV10 with PAW at 450 eV, in the DFT code. The learned potential PET-MAD searched for the face's reconstruction and the film's placing, and DFT relaxed the lowest that it found, with the ceramic's lower half held and the film's outer layers rigid. There is no dipole correction. Each material's crystal and surface energy, and an insulator's band edges, were calculated once beforehand, and aren't among this design's timed runs.", "check_against_measurements": {"summary": "The work of adhesion was compared with published wetting, mostly read at second hand (Samsonov 1980, Xiao 1996, Nicholas 1998, Frage 2002, and others). Nearly all is of liquid drops, whose works were divided by 0.78, the median ratio of the liquids' measured tensions to the calculated surface energies. Only six pairs on these crystals were scored, too few for a verdict. Changes between Ag, Cu, Co and Ni on TiN were 0.89 J/m² off, against 1.68 for predicting none. The one change of substrate was 2.7 J/m² off, against a single doubtful angle for Co on ZrN, so the least change is supported only for a change of metal. On TiN and TiC, Ag, Cu, Co and Sn came out 0.5 to 1.2 J/m² too high. Pairs that reacted in the laboratory or were disputed were left out, though some are allowed here, such as Co on TiC. The angle was not scored, and the height is unchecked. Those six are all on the rock salt structure. Two that were found later, Cu on Mo₂C and Ag on Ti₂SnC, were missed by 0.1 and 0.2 J/m². The second was calculated to wet fully, so its value is just twice silver's surface energy. The other structures are unchecked, as are films of Sb, Bi and compounds.", "properties": {"work of adhesion": {"bar": "missed, with an error in a change of 1.30 J/m² where at most 0.45 was allowed, on 4 independent changes where 8 were needed", "least_change_taken_as_resolved": "1.5 J/m²"}}}, "known_limit": "The work to part is the strained film's, while the metal's surface energy is the unstrained one. The contact angle, the cap on the work of adhesion and any interface energy therefore mix the two, and may be biased where the strain changes the film's area by over 5%, as it does in this cell. The size of that bias wasn't calculated.", "warnings": ["This face's ending names its highest atoms, or an ionic crystal's highest cation, which needn't make up its whole outer plane.", "The film is perfectly ordered, and none of its elements is let gather at a face. Its contact angle is only formal."], "work_of_adhesion_J_per_m2": 2.03, "work_to_part_J_per_m2": 2.03, "work_to_part_before_sides_relax_J_per_m2": 2.4, "work_to_part_by_PET_MAD_J_per_m2": 1.66, "given_back_as_sides_relax_J_per_m2": {"film": 0.11, "ceramic": 0.26}, "contact_angle_degrees": 76, "metal_surface_energy_J_per_m2": 1.63, "ceramic_surface_energy_mean_of_both_faces_J_per_m2": 2.89, "first_layer_above_highest_ceramic_atom_angstrom": 1.5, "first_layer_to_nearest_ceramic_atom": {"Au–Ta": {"least_angstrom": 2.82, "mean_angstrom": 2.97, "film_atoms": 4, "film_atoms_near_the_least": 3, "near_means_within_angstrom": 0.35}, "Au–N": {"least_angstrom": 2.62, "mean_angstrom": 2.71, "film_atoms": 4, "film_atoms_near_the_least": 4, "near_means_within_angstrom": 0.35}, "Cu–Ta": {"least_angstrom": 2.64, "mean_angstrom": 2.83, "film_atoms": 12, "film_atoms_near_the_least": 10, "near_means_within_angstrom": 0.35}, "Cu–N": {"least_angstrom": 1.9, "mean_angstrom": 2.35, "film_atoms": 12, "film_atoms_near_the_least": 5, "near_means_within_angstrom": 0.35}}, "in_the_top_angstrom_of_a_cell_of_the_bare_face": "4 N and 3 Ta", "area_angstrom2": 102.1, "film_principal_strains": [0.0626, 0.0045], "angle_as_laid_between_film_shortest_in_plane_bond_and_face_shortest_repeat_degrees": 19.3, "k_mesh": [3, 2, 1], "crystals": ["Ta₂N is indexed in P-31m, with a = 5.279 Å, c = 4.921 Å, as DFT relaxed it. It started from the Materials Project's entry mp-1079438, which PET-MAD relaxed first.", "Cu₃Au is indexed in Pm-3m, with a = 3.716 Å, as DFT relaxed it. It started from the Crystallography Open Database's entry 9013496, which PET-MAD relaxed first."], "structure_relaxed_by_PET_MAD": {"cell_angstrom": [[-5.792, 7.075, 0.0], [-8.641, -7.075, 0.0], [0.0, 0.0, 27.151]], "elements": ["Ta", "Ta", "Ta", "Ta", "Ta", "Ta", "N", "N", "Ta", "Ta", "Ta", "Ta", "Ta", "Ta", "N", "N", "N", "N", "Ta", "Ta", "Ta", "Ta", "Ta", "Ta", "N", "N", "Ta", "Ta", "Ta", "Ta", "Ta", "Ta", "N", "N", "N", "N", "Ta", "Ta", "Ta", "Ta", "Ta", "Ta", "N", "N", "Ta", "Ta", "Ta", "Ta", "Ta", "Ta", "N", "N", "N", "N", "Ta", "Ta", "Ta", "Ta", "Ta", "Ta", "N", "N", "Ta", "Ta", "Ta", "Ta", "Ta", "Ta", "N", "N", "N", "N", "Cu", "Cu", "Cu", "Cu", "Cu", "Cu", "Cu", "Cu", "Cu", "Cu", "Cu", "Cu", "Au", "Au", "Au", "Au", "Cu", "Cu", "Cu", "Cu", "Cu", "Cu", "Cu", "Cu", "Cu", "Cu", "Cu", "Cu", "Au", "Au", "Au", "Au", "Cu", "Cu", "Cu", "Cu", "Cu", "Cu", "Cu", "Cu", "Cu", "Cu", "Cu", "Cu", "Au", "Au", "Au", "Au", "Cu", "Cu", "Cu", "Cu", "Cu", "Cu", "Cu", "Cu", "Cu", "Cu", "Cu", "Cu", "Au", "Au", "Au", "Au"], "positions_angstrom": [[-10.752, -2.985, 5.674], [-9.327, 4.09, 5.674], [-12.839, -0.51, 5.656], [-5.622, -0.51, 5.656], [-8.921, -5.29, 5.663], [-7.496, 1.785, 5.663], [-5.354, 1.575, 5.519], [-6.779, -5.5, 5.519], [-5.172, 3.654, 5.948], [-6.596, -3.421, 5.948], [-3.223, 1.327, 5.938], [-10.44, 1.327, 5.938], [-8.438, -1.02, 5.875], [-7.014, 6.055, 5.875], [-8.677, -3.132, 5.5], [-7.253, 3.943, 5.5], [-12.303, -2.165, 6.831], [-5.086, -2.165, 6.831], [-5.487, 1.43, 7.822], [-6.912, -5.645, 7.822], [-8.816, -3.296, 7.852], [-7.391, 3.779, 7.852], [-10.763, -0.922, 7.803], [-3.546, -0.922, 7.803], [-8.65, -1.154, 7.96], [-1.434, -1.154, 7.96], [-1.248, 0.986, 8.215], [-8.465, 0.986, 8.215], [-5.119, 5.686, 8.199], [-6.543, -1.389, 8.199], [-3.157, 3.332, 8.212], [-4.582, -3.743, 8.212], [-12.25, -0.181, 9.187], [-5.033, -0.181, 9.187], [-8.388, -4.898, 9.187], [-6.963, 2.177, 9.187], [-8.793, -1.305, 10.15], [-1.562, -1.28, 10.164], [-3.571, 1.082, 10.199], [-10.788, 1.078, 10.176], [-5.506, 3.393, 10.186], [-6.936, -3.68, 10.195], [-3.378, 3.179, 10.396], [-4.806, -3.903, 10.396], [-11.771, -1.796, 10.492], [-4.54, -1.806, 10.493], [-9.885, -4.202, 10.626], [-8.458, 2.865, 10.608], [-6.539, 0.523, 10.483], [-13.764, 0.539, 10.527], [-8.248, -2.836, 13.731], [-6.778, 4.153, 13.69], [-10.23, -0.505, 11.499], [-3.0, -0.51, 11.518], [-3.572, 2.987, 12.581], [-10.788, 2.993, 12.564], [-5.501, 5.348, 12.636], [-6.919, -1.734, 12.65], [-1.517, 0.63, 12.576], [-8.695, 0.617, 12.492], [-6.599, 0.356, 12.599], [-13.84, 0.376, 12.713], [-6.338, 2.445, 12.756], [-7.817, -4.589, 12.799], [-4.545, 0.097, 12.886], [-11.758, 0.134, 12.901], [-9.922, -2.229, 12.788], [-8.465, 4.813, 12.772], [-3.116, 1.348, 13.647], [-10.233, 1.357, 13.536], [-12.074, -1.965, 12.636], [-4.829, -1.993, 12.664], [-11.18, 11.539, 15.296], [-14.702, 2.966, 15.274], [-15.398, 8.29, 15.338], [-10.492, 6.331, 15.473], [-13.35, 10.088, 15.22], [-7.924, 8.42, 15.343], [-17.482, 6.506, 15.449], [-12.448, 4.718, 15.334], [-10.55, 9.032, 15.126], [-5.586, 7.381, 15.172], [-15.037, 5.769, 15.296], [-10.007, 3.933, 15.34], [-7.925, 5.83, 15.326], [-8.53, 11.034, 15.27], [-12.159, 2.076, 15.265], [-12.858, 7.438, 15.242], [-7.157, 7.118, 17.416], [-16.558, 5.289, 17.452], [-11.516, 3.514, 17.405], [-12.199, 8.906, 17.315], [-9.313, 5.313, 17.463], [-10.086, 10.585, 17.371], [-13.682, 1.744, 17.367], [-14.402, 7.09, 17.391], [-6.862, 4.457, 17.422], [-7.555, 9.77, 17.431], [-11.166, 0.92, 17.457], [-11.953, 6.221, 17.458], [-9.7, 7.974, 17.394], [-4.707, 6.132, 17.365], [-14.045, 4.419, 17.415], [-8.957, 2.659, 17.405], [-8.348, 4.085, 19.505], [-9.084, 9.391, 19.505], [-12.668, 0.548, 19.505], [-13.404, 5.854, 19.505], [-6.188, 5.854, 19.505], [-15.564, 4.085, 19.505], [-10.508, 2.316, 19.505], [-11.244, 7.622, 19.505], [-8.716, 6.738, 19.505], [-9.452, 12.044, 19.505], [-13.036, 3.201, 19.505], [-13.772, 8.507, 19.505], [-11.612, 10.275, 19.505], [-6.555, 8.507, 19.505], [-15.932, 6.738, 19.505], [-10.876, 4.969, 19.505], [-11.014, 11.749, 21.651], [-14.599, 2.906, 21.651], [-15.335, 8.212, 21.651], [-10.278, 6.443, 21.651], [-13.175, 9.98, 21.651], [-8.118, 8.212, 21.651], [-17.495, 6.443, 21.651], [-12.439, 4.674, 21.651], [-10.646, 9.096, 21.651], [-5.59, 7.327, 21.651], [-14.967, 5.559, 21.651], [-9.911, 3.79, 21.651], [-7.75, 5.559, 21.651], [-8.486, 10.865, 21.651], [-12.071, 2.021, 21.651], [-12.807, 7.327, 21.651]]}, "structure_relaxed_by_DFT": {"cell_angstrom": [[-5.792, 7.075, 0.0], [-8.641, -7.075, 0.0], [0.0, 0.0, 27.151]], "elements": ["Ta", "Ta", "Ta", "Ta", "Ta", "Ta", "N", "N", "Ta", "Ta", "Ta", "Ta", "Ta", "Ta", "N", "N", "N", "N", "Ta", "Ta", "Ta", "Ta", "Ta", "Ta", "N", "N", "Ta", "Ta", "Ta", "Ta", "Ta", "Ta", "N", "N", "N", "N", "Ta", "Ta", "Ta", "Ta", "Ta", "Ta", "N", "N", "Ta", "Ta", "Ta", "Ta", "Ta", "Ta", "N", "N", "N", "N", "Ta", "Ta", "Ta", "Ta", "Ta", "Ta", "N", "N", "Ta", "Ta", "Ta", "Ta", "Ta", "Ta", "N", "N", "N", "N", "Cu", "Cu", "Cu", "Cu", "Cu", "Cu", "Cu", "Cu", "Cu", "Cu", "Cu", "Cu", "Au", "Au", "Au", "Au", "Cu", "Cu", "Cu", "Cu", "Cu", "Cu", "Cu", "Cu", "Cu", "Cu", "Cu", "Cu", "Au", "Au", "Au", "Au", "Cu", "Cu", "Cu", "Cu", "Cu", "Cu", "Cu", "Cu", "Cu", "Cu", "Cu", "Cu", "Au", "Au", "Au", "Au", "Cu", "Cu", "Cu", "Cu", "Cu", "Cu", "Cu", "Cu", "Cu", "Cu", "Cu", "Cu", "Au", "Au", "Au", "Au"], "positions_angstrom": [[-10.752, -2.985, 5.674], [-9.327, 4.09, 5.674], [-12.839, -0.51, 5.656], [-5.622, -0.51, 5.656], [-8.921, -5.29, 5.663], [-7.496, 1.785, 5.663], [-5.354, 1.575, 5.519], [-6.779, -5.5, 5.519], [-5.172, 3.654, 5.948], [-6.596, -3.421, 5.948], [-3.223, 1.327, 5.938], [-10.44, 1.327, 5.938], [-8.438, -1.02, 5.875], [-7.014, 6.055, 5.875], [-8.677, -3.132, 5.5], [-7.253, 3.943, 5.5], [-12.303, -2.165, 6.831], [-5.086, -2.165, 6.831], [-5.487, 1.43, 7.822], [-6.912, -5.645, 7.822], [-8.816, -3.296, 7.852], [-7.391, 3.779, 7.852], [-10.763, -0.922, 7.803], [-3.546, -0.922, 7.803], [-8.65, -1.154, 7.96], [-1.434, -1.154, 7.96], [-1.248, 0.986, 8.215], [-8.465, 0.986, 8.215], [-5.119, 5.686, 8.199], [-6.543, -1.389, 8.199], [-3.157, 3.332, 8.212], [-4.582, -3.743, 8.212], [-12.25, -0.181, 9.187], [-5.033, -0.181, 9.187], [-8.388, -4.898, 9.187], [-6.963, 2.177, 9.187], [-8.811, -1.314, 10.124], [-1.582, -1.3, 10.145], [-3.55, 1.067, 10.181], [-10.773, 1.066, 10.164], [-5.493, 3.388, 10.174], [-6.92, -3.686, 10.182], [-3.384, 3.179, 10.42], [-4.809, -3.901, 10.42], [-11.772, -1.789, 10.504], [-4.539, -1.798, 10.514], [-9.895, -4.178, 10.587], [-8.466, 2.883, 10.571], [-6.532, 0.528, 10.499], [-13.762, 0.552, 10.535], [-8.238, -2.78, 13.746], [-6.742, 4.196, 13.671], [-10.241, -0.511, 11.479], [-3.015, -0.514, 11.51], [-3.559, 3.007, 12.593], [-10.772, 3.003, 12.582], [-5.506, 5.39, 12.606], [-6.922, -1.702, 12.632], [-1.569, 0.653, 12.547], [-8.744, 0.634, 12.466], [-6.627, 0.356, 12.606], [-13.874, 0.394, 12.72], [-6.384, 2.461, 12.734], [-7.865, -4.567, 12.782], [-4.576, 0.112, 12.877], [-11.794, 0.156, 12.868], [-9.924, -2.227, 12.766], [-8.462, 4.795, 12.757], [-3.126, 1.348, 13.651], [-10.246, 1.343, 13.538], [-12.086, -1.935, 12.62], [-4.842, -1.967, 12.647], [-11.16, 11.615, 15.252], [-14.656, 3.039, 15.261], [-15.358, 8.353, 15.312], [-10.505, 6.388, 15.44], [-13.333, 10.187, 15.184], [-7.879, 8.52, 15.296], [-17.404, 6.592, 15.421], [-12.438, 4.798, 15.286], [-10.547, 9.109, 15.062], [-5.56, 7.492, 15.073], [-14.972, 5.817, 15.225], [-9.955, 3.976, 15.222], [-7.929, 5.932, 15.28], [-8.498, 11.089, 15.211], [-12.125, 2.156, 15.219], [-12.827, 7.54, 15.192], [-7.112, 7.189, 17.336], [-16.53, 5.34, 17.38], [-11.478, 3.596, 17.319], [-12.152, 9.013, 17.229], [-9.31, 5.352, 17.384], [-10.059, 10.637, 17.298], [-13.65, 1.81, 17.305], [-14.396, 7.147, 17.315], [-6.851, 4.543, 17.345], [-7.53, 9.836, 17.37], [-11.145, 0.99, 17.396], [-11.949, 6.29, 17.397], [-9.664, 8.021, 17.314], [-4.681, 6.194, 17.279], [-14.017, 4.488, 17.346], [-8.935, 2.721, 17.342], [-8.328, 4.136, 19.417], [-9.064, 9.442, 19.417], [-12.649, 0.599, 19.417], [-13.384, 5.905, 19.417], [-6.168, 5.905, 19.417], [-15.545, 4.136, 19.417], [-10.488, 2.368, 19.417], [-11.224, 7.674, 19.417], [-8.696, 6.79, 19.417], [-9.432, 12.096, 19.417], [-13.017, 3.252, 19.417], [-13.752, 8.558, 19.417], [-11.592, 10.327, 19.417], [-6.536, 8.558, 19.417], [-15.913, 6.79, 19.417], [-10.856, 5.021, 19.417], [-10.995, 11.801, 21.562], [-14.579, 2.957, 21.562], [-15.315, 8.263, 21.562], [-10.259, 6.495, 21.562], [-13.155, 10.032, 21.562], [-8.099, 8.263, 21.562], [-17.476, 6.495, 21.562], [-12.419, 4.726, 21.562], [-10.627, 9.148, 21.562], [-5.57, 7.379, 21.562], [-14.947, 5.61, 21.562], [-9.891, 3.842, 21.562], [-7.731, 5.61, 21.562], [-8.466, 10.916, 21.562], [-12.051, 2.073, 21.562], [-12.787, 7.379, 21.562]]}, "run_times": ["search of a film's placings with PET-MAD (136 atoms): 138 s on 16 vCPUs (Intel Xeon).", "r²SCAN+rVV10 relaxation of a slab, 5 runs (64 to 136 atoms): 68 to 489 s each on 16 vCPUs (AMD EPYC, Intel Xeon)."]}